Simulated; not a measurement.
{"formula": "Ti5MoBi2", "space_group": "I4/mmm", "property": "relaxed structure and formation energy", "method": {"name": "r²SCAN", "program": "dft", "known_error": "On compounds other than oxides and halides in our tests, it missed measured formation enthalpies by 0.06 eV per atom and volumes by 1.6% on average. Its competing phases and elements may have used any of our builds. Put on one zero, their energies agreed within 0.13 meV per atom in nine of ten, but about one magnetic run in fifty ended in another state."}, "notes": ["A learned potential took the relaxation's first steps, and DFT finished it. No distortion of lower symmetry was looked for, except any that an order of spins or orbitals brings, so the crystal may be unstable against one.", "The values with spin–orbit coupling rest on a further run, with no atom moved. All the others leave it out. In our tests on four compounds of Pb, formation energies lay 0.12 eV per atom below measured enthalpies on average without the coupling, and 0.03 below with it.", "The hull is built from a list of measured and predicted phases of these elements, in the same method. Most of those were relaxed by a learned potential and then loosely by DFT, which in a few left the potential's cell as it was.", "In our tests the cohesive energies of 22 transition metals missed by 0.4 eV per atom on average, and a compound carries its elements' errors in proportion.", "Without spin–orbit coupling, which lowers free atoms of Tl, Pb, Bi and Po, the cohesive energy is too high.", "The states at the Fermi level are averaged over about 0.1 eV.", "A label such as Ti1 counts that element's sites, in the structure's order.", "The formation energy is relative to ω-Ti (lower in r²SCAN than its usual form), bcc Mo and rhombohedral Bi.", "Our list of phases has no other structure of this formula, so none was compared."], "structure": {"cell": {"a": 4.946, "c": 12.002}, "sites": [["Ti", "2a", 0, 0, 0], ["Ti", "8g", 0, 0.5, 0.1158], ["Mo", "2b", 0, 0, 0.5], ["Bi", "4e", 0, 0, 0.2493]], "relaxed_in": "r²SCAN", "before_relaxation": {"source": "a calculated one from the Alexandria database", "space_group": "I4/mmm", "cell": {"a": 4.954, "c": 12.121}, "sites": [["Ti", "2a", 0, 0, 0], ["Ti", "8g", 0, 0.5, 0.1142], ["Mo", "2b", 0, 0, 0.5], ["Bi", "4e", 0, 0, 0.2497]]}}, "values": {"formation_energy_eV_per_atom": -0.127, "energy_above_hull_meV_per_atom": 88, "cohesive_energy_eV_per_atom": 4.33, "band_gap_eV": 0.0, "states_at_fermi_level_per_eV_per_atom": 0.91, "unenhanced_sommerfeld_coefficient_mJ_per_K2_per_mol_of_atoms": 2.15, "density_g_per_cm3": 8.52, "volume_Å3_per_atom": 18.35, "magnetic_order": "none", "formation_energy_with_spin_orbit_eV_per_atom": -0.101, "band_gap_with_spin_orbit_eV": 0.0, "states_at_fermi_level_with_spin_orbit_per_eV_per_atom": 0.94, "dimensions_of_bonding": 3, "is_polar": false, "nearest_neighbours_Å": {"Ti–Ti": 2.78, "Ti–Mo": 2.84, "Ti–Bi": 2.95}, "neighbours": {"Ti1": "8 Ti at 2.84 Å and 2 Bi at 2.99 Å", "Ti2": "8 Ti (3 at 2.78 to 2.84 and 5 at 3.22 to 3.50 Å), 2 Mo at 2.84 Å and 4 Bi (2 at 2.95 and 2 at 2.96 Å)", "Mo": "8 Ti at 2.84 Å and 2 Bi at 3.01 Å", "Bi": "9 Ti (4 at 2.95, 4 at 2.96 and 1 at 2.99 Å), 1 Mo at 3.01 Å and 4 Bi at 3.50 Å"}, "lowest_mixture_of_other_formulas": [{"formula": "Ti2Bi", "space_group": "I4/mmm", "share_of_atoms": 0.75, "formation_energy_eV_per_atom": -0.248, "structure_is_from": "the Materials Project"}, {"formula": "Ti3Mo2", "space_group": "R-3m", "share_of_atoms": 0.156, "formation_energy_eV_per_atom": -0.101, "structure_is_by_analogy": true}, {"formula": "TiMo2", "space_group": "I4/mmm", "share_of_atoms": 0.094, "formation_energy_eV_per_atom": -0.147, "structure_is_from": "OQMD"}], "energy_above_that_mixture_meV_per_atom": 88}, "notes_on_the_results": {"notes": ["Weak moments appear on a coarse mesh of k-points, but not on the finest."]}, "run_times": {"relaxation_and_ground_state": ["The learned potential PET-MAD, first guess at the structure, which DFT may not use (8 atoms): 11 s on 4 vCPUs (Intel Xeon).", "r²SCAN single point, 18 runs: from 4 s (8 atoms, 288 k-points, light settings) to 28 s (8 atoms, 576 k-points, spin-polarised) on 4 vCPUs (AMD EPYC), summing to 4.8 min.", "r²SCAN relaxation, 2 runs (8 atoms, 256 k-points, spin-polarised): 18 s (6 steps) and 20 s (7 steps) on 16 vCPUs (AMD EPYC).", "r²SCAN single point with band energies (8 atoms, 288 k-points, bands at 153 k-points): 12 s on 4 vCPUs (AMD EPYC).", "r²SCAN single point with density of states (8 atoms, 147 k-points, 1,176-point k-mesh for the density of states): 8 s on 4 vCPUs (AMD EPYC).", "r²SCAN+SOC single point with density of states (8 atoms, 147 k-points, 1,176-point k-mesh for the density of states): 14 s on 16 vCPUs (AMD EPYC).", "Together these used 35 vCPU-minutes."]}}